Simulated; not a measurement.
{"formula": "Rb3TiCl6", "space_group": "P-1", "property": "relaxed structure and formation energy", "method": {"name": "r²SCAN+U+rVV10 (U = 1.4 eV on Ti)", "program": "dft", "known_error": "On oxides and halides with a U in our tests, it missed measured formation enthalpies by 0.03 eV per atom and volumes by 2% on average. Its competing phases and elements may have used any of our builds. Put on one zero, their energies agreed within 0.13 meV per atom in nine of ten, but about one magnetic run in fifty ended in another state."}, "notes": ["A learned potential took the relaxation's first steps, and DFT finished it. No distortion of lower symmetry was looked for, except any that an order of spins or orbitals brings, so the crystal may be unstable against one.", "The hull is built from a list of measured and predicted phases of these elements, in the same method. Most of those were relaxed by a learned potential and then loosely by DFT, which in a few left the potential's cell as it was.", "The energies of the metals with a U, and of O₂, F₂ and Cl₂, each have a shift that is fitted to measured formation enthalpies.", "A label such as Rb1 counts that element's sites, in the structure's order.", "The formation energy is relative to bcc Rb, Ti's fitted energy and Cl₂'s fitted energy.", "In our tests on five chlorides and bromides, the gap in r²SCAN with a U was up to 1.5 eV too narrow.", "r²SCAN+U+rVV10 can choose the wrong magnetic order, or give one to a crystal that really has none.", "A U can give moments to a compound with one d electron that really has none, as it does the metal SrVO₃, and VO₂, whose ions really pair.", "With a U, an order of the d orbitals can distort a crystal far more than it really does."], "caution": "Some of these results are doubtful; see the notes after them.", "values": {"formation_energy_eV_per_atom": -2.137, "energy_above_hull_meV_per_atom": 12, "band_gap_eV": 1.84, "gap_is_direct": true, "least_direct_gap_eV": 1.84, "density_g_per_cm3": 2.79, "volume_Å3_per_atom": 30.75, "magnetic_order": "ferromagnetic", "kind_of_order_is_decided_in_this_method": false, "net_moment_μB_per_formula_unit": 1.0, "dimensions_of_bonding": 3, "is_polar": false, "nearest_neighbours_Å": {"Ti–Cl": 2.39, "Rb–Cl": 3.12}, "neighbours": {"Rb1": "6 Cl (2 at 3.12, 2 at 3.13 and 2 at 3.17 Å) [RbCl₆ octahedron, angles 78 to 102°]", "Rb2": "8 Cl at 3.28 to 3.87 Å [1 more Cl at 4.35 Å]", "Ti": "6 Cl (2 at 2.39 and 4 at 2.47 Å) [TiCl₆ octahedron]", "Cl1": "1 Ti at 2.47 Å and 4 Rb at 3.13 to 3.60 Å", "Cl2": "1 Ti at 2.39 Å and 3 Rb (1 at 3.12, 1 at 3.30 and 1 at 3.31 Å)", "Cl3": "1 Ti at 2.47 Å and 4 Rb at 3.17 to 3.87 Å"}, "lowest_mixture_of_other_formulas": [{"formula": "Rb3Ti2Cl9", "space_group": "Cmc2_1", "share_of_atoms": 0.7, "formation_energy_eV_per_atom": -2.116, "structure_is_by_analogy": true}, {"formula": "RbCl", "space_group": "Pm-3m", "share_of_atoms": 0.3, "formation_energy_eV_per_atom": -2.226, "structure_is_from": "the Materials Project"}], "energy_above_that_mixture_meV_per_atom": 12}, "structure": {"cell": {"a": 7.049, "b": 7.26, "c": 7.861, "alpha": 92.9, "beta": 116.49, "gamma": 116.16}, "sites": [["Rb", "1a", 0, 0, 0], ["Rb", "2i", 0.4659, 0.2279, 0.7315], ["Ti", "1g", 0, 0.5, 0.5], ["Cl", "2i", 0.0751, 0.7904, 0.3443], ["Cl", "2i", 0.1635, 0.3643, 0.3526], ["Cl", "2i", 0.4165, 0.733, 0.8028]], "relaxed_in": "r²SCAN+U+rVV10 (U = 1.4 eV on Ti)", "before_relaxation": {"source": "a calculated one from the Alexandria database", "space_group": "R-3", "cell": {"a": 7.97, "c": 18.193}, "sites": [["Rb", "3a", 0, 0, 0], ["Rb", "6c", 0, 0, 0.267], ["Ti", "3b", 0, 0, 0.5], ["Cl", "18f", 0.0504, 0.2733, 0.5773]]}}, "notes_on_the_results": {"notes": ["Another state ties with parallel spins, which are shown by convention.", "The crystal's relaxation moved far from the starting structure.", "The crystal's relaxation began in space group R-3 with 10 atoms in the primitive cell, and didn't keep that symmetry.", "Another structure of this formula, one from Alexandria in space group P2_1/c, lies 5 meV per atom below the crystal. That structure has a formation energy of −2.142 eV per atom and 30.9 Å³ per atom, and is listed with 20 atoms in its primitive cell. On its own mesh of k-points, that structure's gap is 1.9 eV in r²SCAN+U+rVV10 (a full calculation may find another magnetic order, and a gap that differs by about 1 eV).", "The RbCl in the mixture lies 5 meV per atom below its usual form, which is in space group Fm-3m (COD 9009736).", "The magnetic order is undecided, since the lowest states are too close to rank with confidence. The spins lie 7.0 Å or more apart and hardly couple, so they would be paramagnetic at all but the lowest temperatures.", "The gap depends on the order: in r²SCAN+U+rVV10 and on the same k-points, another state, with opposed spins and no net moment, has a gap that is 0.06 eV wider.", "Occupations of the d shells' natural orbitals, out of 1 for each spin, with U = 1.4 eV on Ti: Ti, majority 0.99, 0.28, 0.22, 0.10 × 2 and minority 0.24, 0.21, 0.09 × 2, 0.06.", "The electrons with a U may settle in several states, and this is the lowest that a search found in this cell. The orbitals with a U have less symmetry than the starting structure, and the atoms were free to follow.", "The band gap is direct, at the zone-boundary point k = (0, 0.5, −0.5). Both edges of the gap belong to the majority spin. Here k is in the reciprocal axes of the conventional cell."]}, "run_times": {"relaxation_and_ground_state": ["The learned potential PET-MAD, first guess at the structure, which DFT may not use (10 atoms): 11 s on 4 vCPUs (Intel Xeon).", "r²SCAN+U+rVV10 single point, 10 runs (10 atoms): from 8 s (3×3×3 k-mesh, light settings) to 49 s (4×4×4 k-mesh, spin-polarised, light settings) on 4 vCPUs (Intel Xeon), summing to 3.9 min.", "r²SCAN+U+rVV10 single point, 14 runs (spin-polarised): from 9 s (10 atoms, 36 k-points) to 58 s (10 atoms, 144 k-points) on 16 vCPUs, summing to 4.5 min.", "r²SCAN+U+rVV10 search for the lowest filling of the orbitals, 3 runs (10 atoms, spin-polarised, light settings): from 3.6 min (2×2×2 k-mesh) to 4.5 min (12 k-points) on 4 vCPUs (Intel Xeon), summing to 12 min.", "r²SCAN+U+rVV10 relaxation, 6 runs (spin-polarised): from 16 s (20 atoms, 18 k-points, 2 steps) to 41 s (20 atoms, 18 k-points, 9 steps) on 16 vCPUs (Intel Xeon), summing to 2.7 min.", "r²SCAN+U+rVV10 single point with band energies, 2 runs (10 atoms, 144 k-points, spin-polarised): 19 s (bands at 54 k-points) and 24 s (bands at 155 k-points) on 16 vCPUs (Intel Xeon).", "Together these used 3.2 vCPU-hours."]}}